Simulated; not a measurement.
{"series": "Zr adatoms on faces of Ir", "what_changes": "the face", "about": "These values are gathered from the members' own records, and the series may have further members that aren't given here. A pair of members is compared in the methods that have both. The methods disagree on it if two put it in opposite orders, each by more than any stated margin, and it's otherwise too close to tell if one is within that margin. Signs are counted likewise. A percentage is null where the mean size is within the margin. Agreement between methods doesn't show that they're right.", "quantities": [{"quantity": "barrier for hopping, in the easiest direction, in eV", "methods_and_checks": ["Plane-wave PAW in the DFT code. Sites and paths were searched on a learned potential that was corrected to each member's first method, and were converged in every semilocal one, while any hybrid's values are single points. A barrier for hopping is the highest saddle on the lowest route that was found from the adatom's lowest site to a copy of it, less that site's energy. On flat faces, mostly of metals, r²SCAN+rVV10's barriers have a median error of 26% against 87 measurements, which misses our mark of 20%."], "members": [{"member": "Ir(100)", "r²SCAN+rVV10": 1.077, "PBEsol": 1.087, "RPBE": 1.0}, {"member": "Ir(110)", "note": "Its own record lists a doubt.", "PBEsol": 0.533, "r²SCAN+rVV10": 0.534, "RPBE": 0.496}, {"member": "Ir(111)", "r²SCAN+rVV10": 0.404, "PBEsol": 0.405, "RPBE": 0.379}], "agreement": {"margin": 0.02, "all methods": {"on_each_member's_sign": {"agree": 3, "disagree": 0}, "on_each_pair's_order": {"agree": 3, "disagree": 0}}, "PBEsol against r²SCAN+rVV10": {"on_each_member's_sign": {"agree": 3, "disagree": 0}, "on_each_pair's_order": {"agree": 3, "disagree": 0}, "mean_difference": 0.00333, "mean_absolute_difference_as_percent_of_the_mean_size": 0.6, "mean_absolute_difference_in_changes_between_members_as_percent_of_their_mean_size": 1.6}, "RPBE against r²SCAN+rVV10": {"on_each_member's_sign": {"agree": 3, "disagree": 0}, "on_each_pair's_order": {"agree": 3, "disagree": 0}, "mean_difference": -0.0467, "mean_absolute_difference_as_percent_of_the_mean_size": 6.9, "mean_absolute_difference_in_changes_between_members_as_percent_of_their_mean_size": 7.7}}}, {"quantity": "barrier for exchange with a surface atom, in eV", "methods_and_checks": ["Plane-wave PAW in the DFT code. Sites and paths were searched on a learned potential that was corrected to each member's first method, and were converged in every semilocal one, while any hybrid's values are single points. In an exchange the adatom takes a surface atom's place, and that atom becomes the adatom. On flat faces, mostly of metals, r²SCAN+rVV10's barriers have a median error of 26% against 87 measurements, which misses our mark of 20%."], "members": [{"member": "Ir(100)", "r²SCAN+rVV10": 1.705, "PBEsol": 1.822, "RPBE": 1.474}, {"member": "Ir(110)", "note": "Its own record lists a doubt.", "PBEsol": 0.98, "r²SCAN+rVV10": 0.94, "RPBE": 0.864}], "agreement": {"margin": 0.02, "all methods": {"on_each_member's_sign": {"agree": 2, "disagree": 0}, "on_each_pair's_order": {"agree": 1, "disagree": 0}}, "PBEsol against r²SCAN+rVV10": {"on_each_member's_sign": {"agree": 2, "disagree": 0}, "on_each_pair's_order": {"agree": 1, "disagree": 0}, "mean_difference": 0.0785, "mean_absolute_difference_as_percent_of_the_mean_size": 5.9, "mean_absolute_difference_in_changes_between_members_as_percent_of_their_mean_size": 10.1}, "RPBE against r²SCAN+rVV10": {"on_each_member's_sign": {"agree": 2, "disagree": 0}, "on_each_pair's_order": {"agree": 1, "disagree": 0}, "mean_difference": -0.154, "mean_absolute_difference_as_percent_of_the_mean_size": 11.6, "mean_absolute_difference_in_changes_between_members_as_percent_of_their_mean_size": 20.3}}}, {"quantity": "adsorption energy, in eV", "methods_and_checks": ["Plane-wave PAW in the DFT code. Sites and paths were searched on a learned potential that was corrected to each member's first method, and were converged in every semilocal one, while any hybrid's values are single points. An adsorption energy is from the clean slab and the free atom, and is negative where the atom binds. Against 26 measured adsorption energies of metal atoms, nearly all on metals, r²SCAN+rVV10's median error is 26% (0.53 eV; always guessing the measured median gives 15%), and it binds too strongly in 21. That misses our mark of 10%."], "members": [{"member": "Ir(100)", "r²SCAN+rVV10": -8.715, "PBEsol": -9.25, "RPBE": -7.965}, {"member": "Ir(110)", "note": "Its own record lists a doubt.", "PBEsol": -9.219, "r²SCAN+rVV10": -8.567, "RPBE": -7.862}, {"member": "Ir(111)", "r²SCAN+rVV10": -7.747, "PBEsol": -8.331, "RPBE": -7.131}], "agreement": {"margin": 0.02, "all methods": {"on_each_member's_sign": {"agree": 3, "disagree": 0}, "on_each_pair's_order": {"agree": 3, "disagree": 0}}, "PBEsol against r²SCAN+rVV10": {"on_each_member's_sign": {"agree": 3, "disagree": 0}, "on_each_pair's_order": {"agree": 3, "disagree": 0}, "mean_difference": -0.59, "mean_absolute_difference_as_percent_of_the_mean_size": 7.1, "mean_absolute_difference_in_changes_between_members_as_percent_of_their_mean_size": 12.1}, "RPBE against r²SCAN+rVV10": {"on_each_member's_sign": {"agree": 3, "disagree": 0}, "on_each_pair's_order": {"agree": 3, "disagree": 0}, "mean_difference": 0.69, "mean_absolute_difference_as_percent_of_the_mean_size": 8.3, "mean_absolute_difference_in_changes_between_members_as_percent_of_their_mean_size": 13.8}}}]}